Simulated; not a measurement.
{"formula": "Sc3AuC", "space_group": "Pm-3m", "property": "plasma frequency and Fermi velocity", "method": {"name": "r²SCAN", "program": "The DFT code and BoltzTraP2 26.3.1", "known_error": "In our tests on 28 metals, its plasma frequencies missed the measured ones by 13% in the median and were mostly too high, most of all in the magnets Fe and FeSn, at 1.7 and 2.6 times the measured."}, "notes": ["BoltzTraP2 interpolated the bands from 110 irreducible k-points. The sums over the Fermi surface are at 300 K, without spin–orbit coupling. The plasma frequency is Drude's, unscreened. All electrons are taken to have one mean free path λ, which isn't calculated. Correlations that make electrons heavier are left out.", "These are the figures of the magnetic order that is given, and can change much with that order."], "caution": "The crystal's structure or ground state is in some doubt; see the notes after the results.", "structure": {"cell": {"a": 4.472}, "sites": [["Sc", "3c", 0, 0.5, 0.5], ["Au", "1a", 0, 0, 0], ["C", "1b", 0.5, 0.5, 0.5]], "relaxed_in": "r²SCAN", "starting_structure": "a calculated one from the Open Quantum Materials Database"}, "values": {"plasma_frequency_eV": 3.06, "rms_fermi_velocity_1e5_m_per_s": 3.42, "resistivity_times_mean_free_path_1e-16_ohm_m2": 19.5, "spin_polarisation_of_current_percent": -22}, "ground_state": {"method": "r²SCAN", "program": "dft", "energy_above_hull_meV_per_atom": 39, "magnetic_order": "ferromagnetic"}, "notes_on_the_results": {"notes": ["The mean plasma frequency is 1.91 eV for the majority spin and 2.39 eV for the minority spin, which add in squares. In these sums the two spins have 0.24 and 0.31 states per eV and atom, with root-mean-square velocities of 3.22 and 3.57 × 10⁵ m/s. With one relaxation time, the current's spin polarisation is 22%, in favour of the minority spin.", "The remaining notes are on the crystal's structure and ground state.", "The crystal lies 39 meV per atom above another structure of this formula, one from OQMD in space group Pnma.", "DFT often gives a metal weak moments that the real one lacks, so this one's may not be real."]}, "run_times": {"this_property": ["r²SCAN single point with band energies, 2 runs (5 atoms, 11×11×11 k-mesh, spin-polarised): 40 s (bands at 44 k-points) and 45 s (bands at 110 k-points) on 4 vCPUs (Intel Xeon).", "r²SCAN single point with band energies (5 atoms, 11×11×11 k-mesh, bands at 320 k-points, spin-polarised): 11 s on 16 vCPUs (Intel Xeon).", "BoltzTraP2, band interpolation and Boltzmann transport, 2 runs (5 atoms, 7 bands): 8 s (44 irreducible k-points) and 8 s (110 irreducible k-points) on 4 vCPUs (Intel Xeon).", "Together these used 9.7 vCPU-minutes."]}}